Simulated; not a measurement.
{"formula": "Rb2VS3", "space_group": "C2/m", "property": "spin–orbit splittings at the band edges", "method": {"name": "r²SCAN with spin–orbit coupling", "program": "dft", "known_error": "In our tests on 11 semiconductors with no atom heavier than tellurium, r²SCAN's split-off energies were typically 5% under the measured ones (in Carrier and Wei, arXiv:cond-mat/0403409), while its gaps are usually too narrow, and its spin splittings have had only one test against measurement (Sakano et al., arXiv:1205.3005)."}, "notes": ["The bands, and so the gap, were made self-consistent with spin–orbit coupling, with no atom moved.", "The crystal has an inversion, which with time reversal keeps every level twofold, so no band's spins are split.", "Coordinates of k are in the reciprocal axes of the conventional cell."], "caution": "The crystal's structure or ground state is in some doubt; see the notes after the results.", "structure": {"cell": {"a": 13.144, "b": 6.922, "c": 9.516, "beta": 125.24}, "sites": [["Rb", "4i", 0.0833, 0, 0.3583], ["Rb", "4i", 0.2946, 0, 0.1832], ["V", "4i", 0.3931, 0, 0.8341], ["S", "4g", 0, 0.2472, 0], ["S", "4i", 0.2086, 0, 0.7755], ["S", "4i", 0.3935, 0, 0.609]], "relaxed_in": "r²SCAN+rVV10", "starting_structure": "a guess, made by putting other elements into another crystal's structure, and relaxing or resizing it with learned potentials"}, "values": {"r²SCAN_gap_without_the_coupling_eV": 0.87, "r²SCAN_gap_with_the_coupling_eV": 0.87, "valence_top_at": "zone-boundary point k = (0.5, 0.5, −0.5)", "conduction_bottom_at": "Γ", "valence_spin_splitting_meV": 0, "valence_spin_splitting_coefficient_α_eV_Å": 0, "conduction_spin_splitting_meV": 0, "conduction_spin_splitting_coefficient_α_eV_Å": 0}, "ground_state": {"method": "r²SCAN+rVV10", "program": "dft", "energy_above_hull_meV_per_atom": 3, "magnetic_order": "none"}, "notes_on_the_results": {"notes": ["Without the coupling, neither edge is a threefold level that lies clear of the other bands, so no split-off energy is given.", "The remaining notes are on the crystal's structure and ground state.", "The crystal's relaxation began in space group P-1 with 12 atoms in the primitive cell, and ended within 0.03 Å of the higher symmetry of space group C2/m.", "At its size, the gap in r²SCAN+rVV10 is typically 20 to 40% too narrow, by our tests, and can be under half the real one."]}, "run_times": {"this_property": ["r²SCAN single point (12 atoms, 36 k-points): 21 s on 4 vCPUs (Intel Xeon).", "r²SCAN single point (12 atoms, 120 k-points): 20 s on 16 vCPUs (Intel Xeon).", "r²SCAN single point with band energies, 3 runs (12 atoms, 80 k-points): from 9 s (bands at 15 k-points) to 23 s (bands at 66 k-points) on 16 vCPUs (Intel Xeon), summing to 49 s.", "r²SCAN+SOC single point with band energies (12 atoms, 48 k-points, with a search for the band edges over many further k-points): 13 s on 16 vCPUs (Intel Xeon).", "Together these used 23 vCPU-minutes."]}}